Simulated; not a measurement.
{"formula": "LaNbGe", "space_group": "I4/mmm", "property": "altermagnetism and spin splitting", "method": {"name": "r²SCAN", "program": "dft", "known_error": "Its classing of a given order agreed with a second analysis for all 137 antiferromagnets in our tests, so it is as sure as the calculated order and structure."}, "notes": ["In the calculated order, spins are opposed in half of the La–La pairs at 3.86 Å and in half at 4.08 Å. The real crystal's pattern can be another.", "The remaining notes are on the crystal's structure and ground state.", "r²SCAN can give a metal moments that are too large, or that the real one lacks, and can choose the wrong order."], "caution": "The crystal's structure or ground state is in some doubt; see the notes after the results.", "values": {"is_altermagnet": false, "largest_spin_moment_within_a_sphere_μB": 0.09}, "structure": {"cell": {"a": 4.08, "c": 17.092}, "sites": [["La", "4e", 0, 0, 0.1751], ["Nb", "4c", 0, 0.5, 0], ["Ge", "4e", 0, 0, 0.3888]], "relaxed_in": "r²SCAN", "starting_structure": "a calculated one from the Alexandria database"}, "ground_state": {"method": "r²SCAN", "program": "dft", "energy_above_hull_meV_per_atom": 74, "magnetic_order": "antiferromagnetic"}, "notes_on_the_results": {"notes": ["It isn't an altermagnet, since a translation takes one spin's atoms to the other's, which makes the two spins' bands the same at every k-point. None of the orders that were searched is one.", "The remaining notes are on the crystal's structure and ground state.", "In its magnetic order, a distortion strains the crystal by up to 0.5%, which is averaged out in the structure that is given."]}}